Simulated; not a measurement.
{"formula": "Mg3Zr12Ti", "space_group": "P4/mmm", "property": "electric field gradients and quadrupole couplings", "method": {"name": "r²SCAN", "program": "dft", "known_error": "In our tests on 74 crystals, 83 quadrupole couplings of various elements lay typically 10% from the measured ones, and within 25% four times in five, though small ones can be far off."}, "notes": ["The gradients are for atoms at rest. Vzz is the tensor's principal value of largest size. A coupling is the size of eQVzz/h, for the isotope's tabulated quadrupole moment Q (Stone, IAEA, INDC(NDS)-0833, 2021). A site's number counts its element's sites in the structure's order."], "structure": {"cell": {"a": 4.478, "c": 17.84}, "sites": [["Mg", "1a", 0, 0, 0], ["Mg", "2g", 0, 0, 0.2508], ["Zr", "1c", 0.5, 0.5, 0], ["Zr", "1d", 0.5, 0.5, 0.5], ["Zr", "2h", 0.5, 0.5, 0.2488], ["Zr", "4i", 0, 0.5, 0.1259], ["Zr", "4i", 0, 0.5, 0.3793], ["Ti", "1b", 0, 0, 0.5]], "relaxed_in": "r²SCAN", "starting_structure": "a calculated one from the Alexandria database"}, "values": {"sites": {"Mg1": {"Vzz_1e21_V_per_m2": -0.09, "asymmetry": 0.0, "isotope": "25Mg", "quadrupole_coupling_size_MHz": 0.451, "highest_NQR_line_MHz": 0.135}, "Mg2": {"Vzz_1e21_V_per_m2": 0.3, "asymmetry": 0.0, "isotope": "25Mg", "quadrupole_coupling_size_MHz": 1.44, "highest_NQR_line_MHz": 0.433}, "Zr1": {"Vzz_1e21_V_per_m2": 2.51, "asymmetry": 0.0, "isotope": "91Zr", "quadrupole_coupling_size_MHz": 10.7, "highest_NQR_line_MHz": 3.21}, "Zr2": {"Vzz_1e21_V_per_m2": 4.76, "asymmetry": 0.0, "isotope": "91Zr", "quadrupole_coupling_size_MHz": 20.2, "highest_NQR_line_MHz": 6.07}, "Zr3": {"Vzz_1e21_V_per_m2": 1.9, "asymmetry": 0.0, "isotope": "91Zr", "quadrupole_coupling_size_MHz": 8.09, "highest_NQR_line_MHz": 2.43}, "Zr4": {"Vzz_1e21_V_per_m2": 2.02, "asymmetry": 0.38, "isotope": "91Zr", "quadrupole_coupling_size_MHz": 8.61, "highest_NQR_line_MHz": 2.52}, "Zr5": {"Vzz_1e21_V_per_m2": 2.64, "asymmetry": 0.08, "isotope": "91Zr", "quadrupole_coupling_size_MHz": 11.3, "highest_NQR_line_MHz": 3.37}, "Ti": {"Vzz_1e21_V_per_m2": -1.43, "asymmetry": 0.0, "Vzz_axis": "along c", "isotope": "49Ti", "quadrupole_coupling_size_MHz": 8.57, "highest_NQR_line_MHz": 1.84}}}, "ground_state": {"method": "r²SCAN", "program": "dft", "energy_above_hull_meV_per_atom": 60, "magnetic_order": "none"}, "notes_on_the_results": {"notes": ["At Mg1, Mg2, Zr1, Zr2, Zr3, Zr4 and Zr5, a coarser mesh of k-points may change the gradient by up to a quarter, or by 0.04 × 10²¹ V/m² where it is small."]}, "run_times": {"this_property": ["r²SCAN single point with electric field gradients (16 atoms, 588 k-points): 18 s on 16 vCPUs (AMD EPYC).", "r²SCAN single point with electric field gradients (16 atoms, 256 k-points): 37 s on 4 vCPUs (AMD EPYC).", "Together these used 7.3 vCPU-minutes."]}}